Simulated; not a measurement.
{"formula": "BaLaF5", "space_group": "C2/c", "property": "phonon spectrum", "method": {"name": "harmonic phonons by finite displacements in r²SCAN", "program": "Our DFT code for the forces and phonopy 4.13 for the interpolation, with our own scripts for the force constants and sums", "known_error": "In our tests of r²SCAN, 11 of 136 crystals with a measured structure had an imaginary mode, and in 7 crystals whose lowest mode was at 20i to 73i cm⁻¹, VASP's lay within 9 cm⁻¹ of it."}, "notes": ["The force constants are from frozen waves at 6 distinct wavevectors, on a superlattice that is at least 9 Å across.", "The LO–TO splitting is from Born charges and ε∞ found by perturbation theory in our DFT code with r²SCAN.", "The optical frequencies at Γ are without the shift of the longitudinal modes.", "The zone's boundary is listed only where a wave doubles the cell.", "The dispersion's lines are in the reciprocal axes of the conventional cell, and run from Γ up to the wave that doubles the primitive cell. A point with * is interpolated, which is least sure for the lowest branches, and can make a real mode imaginary. At ζ = 0 the longitudinal modes have their shift for that direction. On a superlattice under 10 Å across, a low mode with * can be off by half or more, as one was in our test of HfVGe.", "A negative frequency is an imaginary one.", "Wavevectors q are in the reciprocal axes of the conventional cell. After ≡ comes the shortest equivalent one.", "The remaining notes are on the crystal's structure and ground state.", "The gap of a halide in r²SCAN is typically 25 to 35% too narrow, by our tests."], "caution": "Some of these results are doubtful; see the notes after them.", "structure": {"cell": {"a": 4.532, "b": 16.768, "c": 6.095, "beta": 92.68}, "sites": [["Ba", "4e", 0, 0.1775, 0.25], ["La", "4e", 0, 0.4241, 0.25], ["F", "4e", 0, 0.8734, 0.25], ["F", "8f", 0.0091, 0.3107, 0.0009], ["F", "8f", 0.2341, 0.4604, 0.6021]], "relaxed_in": "r²SCAN", "starting_structure": "a calculated one, made by putting other elements into a structure from the Materials Project or the Crystallography Open Database and relaxing it with the learned potential PET-OMat"}, "values": {"has_imaginary_modes": true, "most_imaginary_frequency_cm-1": -17, "most_imaginary_at": "q = (1, 0, 0) ≡ (0, 1, 0)", "highest_frequency_cm-1": 454, "optical_frequencies_at_gamma_cm-1": [24, 44, 79, 96, 96, 98, 110, 110, 119, 128, 144, 144, 168, 174, 175, 180, 195, 197, 207, 214, 221, 223, 229, 237, 247, 247, 257, 259, 274, 280, 287, 299, 308, 322, 323, 324, 324, 369, 419], "highest_longitudinal_frequency_at_gamma_cm-1": 454, "frequencies_at_zone_boundary_cm-1": {"q = (1, 0, 0) ≡ (0, 1, 0)": [-17, 28, 40, 45, 71, 82, 87, 90, 98, 99, 112, 112, 128, 136, 161, 172, 178, 179, 182, 189, 199, 213, 215, 220, 225, 236, 240, 241, 264, 265, 267, 273, 286, 293, 298, 304, 322, 325, 343, 368, 381, 453], "q = (1/2, 1/2, 0)": [44, 48, 64, 69, 76, 87, 94, 108, 111, 116, 125, 136, 137, 145, 153, 166, 166, 176, 178, 193, 197, 203, 211, 218, 219, 239, 244, 256, 256, 257, 259, 276, 279, 296, 300, 303, 305, 322, 346, 350, 422, 437], "q = (1, 0, 1/2) ≡ (0, 1, 1/2)": [57, 57, 66, 66, 68, 68, 80, 80, 109, 109, 119, 119, 129, 129, 160, 160, 176, 176, 193, 193, 209, 209, 215, 215, 230, 230, 240, 240, 258, 258, 273, 273, 287, 287, 303, 303, 321, 321, 366, 366, 404, 404], "q = (0, 0, 1/2)": [59, 59, 67, 67, 69, 69, 81, 81, 93, 93, 119, 119, 134, 134, 161, 161, 174, 174, 193, 193, 205, 205, 218, 218, 239, 239, 245, 245, 252, 252, 278, 278, 282, 282, 314, 314, 322, 322, 353, 353, 404, 404], "q = (1/2, 1/2, 1/2)": [60, 61, 68, 72, 74, 80, 93, 95, 110, 121, 123, 125, 134, 141, 152, 153, 164, 170, 185, 189, 207, 216, 223, 231, 232, 240, 242, 244, 250, 262, 271, 276, 288, 289, 303, 304, 307, 311, 333, 339, 430, 430]}, "dispersion_cm-1": {"(ζ, 0, 0)": {"ζ = 0": [0, 0, 0, 27, 44, 79, 96, 98, 101, 111, 112, 119, 128, 144, 145, 168, 175, 180, 190, 195, 197, 214, 215, 221, 223, 237, 239, 247, 257, 259, 270, 274, 280, 299, 307, 308, 322, 324, 324, 369, 419, 426], "ζ = 1/2*": [44, 48, 63, 76, 77, 79, 95, 108, 110, 118, 127, 133, 140, 146, 153, 160, 171, 173, 182, 189, 199, 204, 210, 219, 219, 238, 249, 249, 257, 258, 260, 273, 284, 296, 300, 302, 306, 322, 345, 351, 422, 437], "ζ = 1": [-17, 28, 40, 45, 71, 82, 87, 90, 98, 99, 112, 112, 128, 136, 161, 172, 178, 179, 182, 189, 199, 213, 215, 220, 225, 236, 240, 241, 264, 265, 267, 273, 286, 293, 298, 304, 322, 325, 343, 368, 381, 453]}, "(0, ζ, 0)": {"ζ = 0": [0, 0, 0, 24, 44, 79, 96, 96, 98, 110, 111, 128, 130, 144, 144, 168, 174, 180, 185, 197, 199, 207, 221, 221, 223, 229, 237, 247, 257, 259, 273, 280, 287, 299, 308, 314, 322, 323, 324, 369, 380, 454], "ζ = 1/2*": [-10, 22, 24, 46, 48, 74, 90, 99, 103, 105, 111, 118, 127, 141, 153, 172, 174, 180, 183, 194, 199, 210, 218, 220, 224, 233, 239, 244, 260, 262, 270, 277, 291, 296, 300, 306, 322, 325, 336, 369, 381, 454], "ζ = 1": [-17, 28, 40, 45, 71, 82, 87, 90, 98, 99, 112, 112, 128, 136, 161, 172, 178, 179, 182, 189, 199, 213, 215, 220, 225, 236, 240, 241, 264, 265, 267, 273, 286, 293, 298, 304, 322, 325, 343, 368, 381, 453]}, "(0, 0, ζ)": {"ζ = 0": [0, 0, 0, 44, 54, 79, 96, 98, 104, 110, 111, 119, 128, 144, 147, 168, 175, 180, 193, 195, 197, 213, 214, 221, 223, 237, 238, 247, 257, 259, 274, 274, 280, 299, 308, 321, 322, 324, 324, 369, 401, 419], "ζ = 1/4*": [30, 36, 51, 58, 62, 79, 89, 89, 94, 100, 113, 123, 132, 137, 152, 172, 172, 184, 192, 193, 195, 210, 216, 221, 227, 240, 241, 247, 253, 259, 267, 276, 283, 295, 310, 320, 322, 322, 337, 363, 402, 413], "ζ = 1/2": [59, 59, 67, 67, 69, 69, 81, 81, 93, 93, 119, 119, 134, 134, 161, 161, 174, 174, 193, 193, 205, 205, 218, 218, 239, 239, 245, 245, 252, 252, 278, 278, 282, 282, 314, 314, 322, 322, 353, 353, 404, 404]}}, "density_of_states": {"bin_width_cm-1": 25, "percent_of_modes": [0, 3, 7, 8, 8, 7, 7, 7, 8, 9, 9, 7, 9, 3, 2, 0, 2, 2, 0], "percent_imaginary": "<0.1"}, "mean_frequency_cm-1": null, "zero_point_energy_meV_per_atom": null, "vibrational_entropy_J_per_K_mol_atoms": null, "isochoric_heat_capacity_J_per_K_mol_atoms": null}, "ground_state": {"method": "r²SCAN", "program": "our DFT code", "energy_above_hull_meV_per_atom": 30, "magnetic_order": "none"}, "notes_on_the_results": {"notes": ["There are imaginary modes at 1 of the 6 wavevectors that were calculated. The lowest calculated mode is 17i cm⁻¹ at the zone-boundary point q = (1, 0, 0) ≡ (0, 1, 0). It has 54% of its kinetic energy on Ba, 28% on F and 18% on La. F moves furthest. So the crystal would probably distort at 0 K, unless zero-point motion prevents it. Heat can make such a structure stable, which harmonic phonons can't show.", "The sums over the modes don't count as values, since they need every mode to be real. With every imaginary mode taken as a real one of the same size, the sums over the zone give a mean frequency of 203 cm⁻¹, a zero-point energy of 37.8 meV per atom, and at 298 K an entropy of 30.3 and a heat capacity of 22.7 J/(K·mol of atoms). The lowest gap in the spectrum runs from 373 to 380 cm⁻¹."]}, "run_times": {"this_property": ["Our DFT code, r²SCAN single point, 25 runs (14 atoms, 48 k-points): 16 to 34 s each on 4 vCPUs (Intel Xeon), summing to 11 min.", "Our DFT code, r²SCAN single point, 76 runs (28 atoms, 24 k-points): 7 to 29 s each on 16 vCPUs, summing to 20 min.", "Our DFT code, r²SCAN DFPT permittivity and Born charges with their ground state (14 atoms, 40 k-points, further k-points of its own for the field's response): 43 s on 4 vCPUs (AMD EPYC 7R32).", "phonopy, phonon spectrum and thermal properties from given force constants (14 atoms): 5 s on 4 vCPUs (AMD EPYC).", "phonopy, phonon density of states from given force constants (14 atoms): 3 s on 4 vCPUs (AMD EPYC).", "phonopy, phonon dispersion from given force constants (14 atoms): 1 s on 4 vCPUs (AMD EPYC).", "Together these used 6.2 vCPU-hours."]}}